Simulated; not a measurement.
{"formula": "C10H12N2OS2", "space_group": "P-1", "property": "orbital make-up of the electronic states", "method": {"name": "r²SCAN+rVV10, with Löwdin's projections of the states", "program": "our DFT code", "known_error": "In our tests on 61 crystals, our DFT code and VASP agreed within 0.05 eV on a centre and 1 point on a share nine times in ten, but another choice of orbitals often changes a share by 10 to 60% of itself, and typically moves a centre by 0.1 eV, or by 0.3 for an early metal's d and 0.7 for a metal's p."}, "notes": ["Our DFT code projects the states on free atoms' orbitals, made orthogonal by Löwdin's method, and our own script averages over energy, so counts and shares are approximate.", "A shell's centre is the mean energy of the middle 80% of its filled states, over all its element's atoms, and its marks are the means around their 10% and 90% points. Its count includes its share of the bonds, so a formally empty shell has one too.", "Energies are from the valence-band top, and states are counted down to −12 eV. A shell may have gaps between its marks, so its centre is a mean and needn't be a level. Weight in a distant band can pull a mark far out, and the centre too.", "The shares of the highest filled and the lowest empty state are means over any states that are degenerate with them. Those within 0.3 eV can differ, since a flatter band nearby can outweigh that state.", "The rest of the states lies in shells that aren't named, such as most elements' outer s, or in no orbital, as between the atoms.", "The remaining notes are on the crystal's structure and ground state.", "In a crystal of molecules, the gap in r²SCAN+rVV10 was typically 35 to 45% narrower than by G₀W₀ in our tests."], "caution": "Some of these results are doubtful; see the notes after them.", "structure": {"cell": {"a": 4.543, "b": 11.183, "c": 11.675, "alpha": 66.56, "beta": 86.38, "gamma": 91.37}, "sites": [["C", "2i", 0.0237, 0.3038, 0.1055], ["C", "2i", 0.0728, 0.1535, 0.3179], ["C", "2i", 0.0899, 0.3445, 0.5712], ["C", "2i", 0.1271, 0.7795, 0.64], ["C", "2i", 0.1552, 0.1952, 0.1893], ["C", "2i", 0.1756, 0.627, 0.8533], ["C", "2i", 0.1751, 0.1298, 0.7844], ["C", "2i", 0.2474, 0.6673, 0.725], ["C", "2i", 0.3708, 0.1316, 0.14], ["C", "2i", 0.459, 0.5148, 0.2419], ["H", "2i", 0.0781, 0.3339, 0.0058], ["H", "2i", 0.1466, 0.6778, 0.4053], ["H", "2i", 0.137, 0.3855, 0.47], ["H", "2i", 0.1711, 0.0687, 0.384], ["H", "2i", 0.1703, 0.4122, 0.6097], ["H", "2i", 0.1917, 0.8109, 0.541], ["H", "2i", 0.2359, 0.9674, 0.9419], ["H", "2i", 0.2729, 0.5433, 0.9207], ["H", "2i", 0.3219, 0.4972, 0.1759], ["H", "2i", 0.3238, 0.5518, 0.2995], ["H", "2i", 0.3611, 0.4126, 0.8084], ["H", "2i", 0.4206, 0.1732, 0.0382], ["O", "2i", 0.4283, 0.6036, 0.6745], ["N", "2i", 0.3017, 0.0182, 0.8481], ["N", "2i", 0.4985, 0.0302, 0.2113], ["S", "2i", 0.0637, 0.8065, 0.143], ["S", "2i", 0.2872, 0.1974, 0.6247]], "relaxed_in": "r²SCAN+rVV10", "starting_structure": "a measured one from the Crystallography Open Database"}, "values": {"filled_shells": {"C 2p": {"electrons_per_atom": 2.8, "centre_eV": -5.5, "lower_mark_eV": -9.6, "upper_mark_eV": -1.9}, "H 1s": {"electrons_per_atom": 0.6, "centre_eV": -6.17, "lower_mark_eV": -10.1, "upper_mark_eV": -3.2}, "O 2p": {"electrons_per_atom": 4.1, "centre_eV": -5.16, "lower_mark_eV": -8.6, "upper_mark_eV": -1.7}, "N 2p": {"electrons_per_atom": 3.2, "centre_eV": -5.62, "lower_mark_eV": -10.4, "upper_mark_eV": -1.0}, "S 3p": {"electrons_per_atom": 4.0, "centre_eV": -2.38, "lower_mark_eV": -6.2, "upper_mark_eV": -0.5}}, "shares_within_0.3_eV_of_the_valence_band_top_percent": {"C 2p": 42, "N 2p": 25, "S 3p": 22, "O 2p": 9, "H 1s": 1, "the rest": 1}, "shares_within_0.3_eV_of_the_conduction_band_bottom_percent": {"C 2p": 64, "S 3p": 15, "N 2p": 13, "O 2p": 2, "H 1s": 1, "the rest": 5}, "shares_of_the_highest_filled_state_percent": {"C 2p": 42, "N 2p": 29, "S 3p": 18, "O 2p": 8, "H 1s": 1, "the rest": 1}, "shares_of_the_lowest_empty_state_percent": {"C 2p": 63, "S 3p": 16, "N 2p": 12, "O 2p": 3, "H 1s": 1, "the rest": 5}}, "ground_state": {"method": "r²SCAN+rVV10", "program": "our DFT code", "energy_above_hull_meV_per_atom": 236, "magnetic_order": "none"}, "notes_on_the_results": {"notes": ["What a shell has below the lowest energy that is counted, as in the 2s bands of N, O and F, is left out, so its count can be short. That limit may run through a band here, so the marks and centres of H 1s and N 2p may depend on it.", "The remaining notes are on the crystal's structure and ground state.", "Its volume ends 7% smaller than in the measured structure from which it began. The calculation leaves out thermal and zero-point expansion."]}, "run_times": {"this_property": ["Our DFT code, r²SCAN+rVV10 single point with density of states (54 atoms, 54 k-points, 432-point k-mesh for the density of states): 1.7 min on 16 vCPUs (AMD EPYC)."]}}